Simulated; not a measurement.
{"formula": "RbNaS", "space_group": "P4/nmm", "property": "Seebeck coefficient against doping and temperature", "of": {"carriers": "holes"}, "method": {"name": "Boltzmann equation at a constant relaxation time, on HSE06's bands with spin–orbit coupling, as our own script fitted them to its levels and r²SCAN's", "program": "The DFT code and BoltzTraP2 26.3.1", "known_error": "In our only tests with gaps over 1 eV in r²SCAN, on three oxides and TiCoSb, whose gaps reach 2.2 eV, it fell short of all 14 measured coefficients, typically by a third."}, "notes": ["BoltzTraP2 interpolated the bands from 82 k-points that symmetry leaves distinct, and misses further points near the edges by about 3 meV.", "Each mass is that of one parabolic band with as many holes and the same conductivity or Seebeck coefficient.", "The values without an axis are for grains of all orientations side by side.", "While one sign of carrier conducts, the coefficient depends on how the relaxation time changes with energy, and not on its length. The second set of values has scattering in proportion to the density of states, which in doped crystals missed measurements by more, nearly always falling short, and sometimes had the wrong sign.", "Doping only moves the Fermi level in the static crystal's bands, which is crude at 10²¹ per cm³. Phonon drag and polarons are left out, and whether the crystal can be so doped or so heated isn't calculated.", "The remaining notes are on the crystal's structure and ground state.", "The gap in r²SCAN+rVV10 is typically 20 to 30% too narrow, by our tests."], "caution": "Some of these results are doubtful; see the notes after them.", "values": {"net_doping_per_cm3": [1e+18, 1e+19, 1e+20, 1e+21], "seebeck_coefficient_microvolt_per_K": {"300 K": [608, 411, 230, 95], "600 K": [750, 552, 357, 188], "900 K": [829, 630, 434, 248]}, "seebeck_coefficient_with_scattering_by_density_of_states_microvolt_per_K": {"300 K": [505, 309, 132, 23], "600 K": [636, 438, 245, 83], "900 K": [718, 520, 324, 145]}, "seebeck_coefficient_by_axis_microvolt_per_K": {"a": {"300 K": [611, 415, 235, 100], "600 K": [755, 557, 363, 192], "900 K": [832, 634, 436, 250]}, "c": {"300 K": [580, 383, 194, 30], "600 K": [687, 489, 294, 124], "900 K": [781, 583, 387, 212]}}, "conductivity_over_relaxation_time_1e18_per_ohm_m_s": {"300 K": [0.012, 0.12, 1.2, 8.7], "600 K": [0.0082, 0.081, 0.8, 6.7], "900 K": [0.0061, 0.061, 0.6, 5.5]}, "conductivity_over_relaxation_time_by_axis_1e18_per_ohm_m_s": {"a": {"300 K": [0.017, 0.16, 1.5, 12], "600 K": [0.011, 0.11, 1.1, 9.5], "900 K": [0.0086, 0.086, 0.85, 7.9]}, "c": {"300 K": [0.0044, 0.044, 0.4, 1.8], "600 K": [0.002, 0.02, 0.19, 1.2], "900 K": [0.0011, 0.011, 0.11, 0.88]}}, "fermi_level_below_the_valence_band_top_eV": {"300 K": [-0.11, -0.05, 0.01, 0.11], "600 K": [-0.31, -0.19, -0.07, 0.07], "900 K": [-0.54, -0.36, -0.18, 0.01]}, "conductivity_mass_in_electron_masses": {"300 K": [2.3, 2.3, 2.4, 3.2], "600 K": [3.5, 3.5, 3.5, 4.2], "900 K": [4.6, 4.6, 4.7, 5.1]}, "seebeck_mass_in_electron_masses": {"300 K": [2.4, 2.4, 2.7, 3.4], "600 K": [3.6, 3.6, 3.7, 4.3], "900 K": [4.5, 4.5, 4.5, 4.8]}, "highest_power_factor_over_relaxation_time_1e10_W_per_m_K2_s": {"300 K": 8.7, "600 K": 24, "900 K": 34}, "doping_at_that_power_factor_per_cm3": {"300 K": 5e+20, "600 K": 1e+21, "900 K": 1e+21}, "seebeck_coefficient_at_that_power_factor_microvolt_per_K": {"300 K": 130, "600 K": 188, "900 K": 248}, "gap_of_these_bands_eV": 3.43}, "structure": {"origin_choice": 2, "cell": {"a": 4.664, "c": 7.508}, "sites": [["Rb", "2c", 0.25, 0.25, 0.3509], ["Na", "2a", 0.75, 0.25, 0], ["S", "2c", 0.25, 0.25, 0.7943]], "relaxed_in": "r²SCAN+rVV10", "starting_structure": "a measured one from the Crystallography Open Database"}, "ground_state": {"method": "r²SCAN+rVV10", "program": "dft", "energy_above_hull_meV_per_atom": 0, "magnetic_order": "none"}, "notes_on_the_results": {"notes": ["The bands are r²SCAN's, corrected by a fit to HSE06's own levels at 58 k-points. Near the edges the fit misses a point that is left out of it by about 1 meV, on average.", "The bands have a gap of 3.43 eV, against a gap of 3.02 eV in r²SCAN with spin–orbit coupling.", "Within 0.3 eV of their top, the valence bands have maxima at Z (one valley), at Z (one valley, 0.07 eV lower) and at a point near k = (0.06, 0.06, 0) (one valley, 0.26 eV lower). Here k is in the reciprocal axes of the conventional cell. Valleys with a barrier of under 15 meV between them count as one.", "The highest power factor is sought among the dopings of 10¹⁷ to 10²¹ per cm³ that give the coefficient the carriers' own sign, and leave the Fermi level within 0.5 eV of the gap. At 600 and 900 K it is still rising at one of those limits.", "The remaining notes are on the crystal's structure and ground state.", "Learned potentials relaxed some other structures of this formula and put them higher, and DFT didn't calculate them, so one may still be lower."]}, "run_times": {"this_property": ["r²SCAN single point, 2 runs (6 atoms): 6 s (75 k-points) and 9 s (256 k-points) on 4 vCPUs (AMD EPYC).", "r²SCAN single point with band energies, 3 runs (6 atoms, 75 k-points): from 4 s (bands at 5 k-points) to 10 s (bands at 63 k-points) on 4 vCPUs (AMD EPYC), summing to 22 s.", "r²SCAN+SOC single point with band energies, 2 runs (6 atoms, 75 k-points): 6 s (bands at 39 k-points) and 9 s (bands at 52 k-points) on 16 vCPUs (Intel Xeon).", "r²SCAN+SOC single point with band energies, 2 runs (6 atoms, 75 k-points): 11 s (bands at 10 k-points) and 13 s (bands at 19 k-points) on 4 vCPUs (Intel Xeon).", "Gaussian-process model of a hybrid's correction to the bands, 3 runs: 1 to 2 s each on 4 vCPUs (AMD EPYC), summing to 4 s.", "HSE06+SOC single point with band energies, 2 runs (6 atoms, 32 k-points, light settings): 81 s (bands at 20 k-points) and 1.7 min (bands at 28 k-points) on 16 vCPUs (Intel Xeon).", "BoltzTraP2, band interpolation and Boltzmann transport (6 atoms, 7 bands, 82 irreducible k-points): 5 s on 4 vCPUs (AMD EPYC).", "BoltzTraP2, band interpolation and search for valleys (6 atoms, 7 bands, 82 irreducible k-points): 3 s on 4 vCPUs (AMD EPYC).", "Together these used 58 vCPU-minutes."]}}